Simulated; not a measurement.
{"formula": "CsRbPaBr6", "space_group": "P-31c", "property": "magnetic ground state among collinear orders", "method": {"name": "r²SCAN+rVV10", "program": "dft", "known_error": "On compounds of Ce, Yb and the actinides in our tests, it told rightly whether a magnet has a net moment or is an antiferromagnet in 29 of 41, and gave moments to 30 of 43 that have no magnetic order. Its competing phases and elements may have used any of our builds. Put on one zero, their energies agreed within 0.13 meV per atom in nine of ten, but about one magnetic run in fifty ended in another state."}, "notes": ["The moments are spins alone, and a site's is that within a sphere whose radius is about 0.4 of its atom's shortest bond.", "The values with spin–orbit coupling rest on a further run, with no atom moved and the spins started along c. All the others leave it out.", "Few compounds of Pa have been made, so a missing competing phase is likelier than usual.", "A partly filled 5f shell has several states in r²SCAN, and a calculation can end in one that is up to 0.1 eV per atom above the lowest, with another gap and another ranking of the magnetic orders.", "The moments on protactinium are the spins alone, without the orbital moment, which opposes the spin and is usually as large or larger. The real moments on protactinium, and their order, may be quite different, or they may vanish.", "r²SCAN puts the filled 5f levels of protactinium too high and the empty ones too low, so the real gap may be much wider than r²SCAN's, as it was by 1.5 to 2 eV in our tests of three dioxides.", "With spin–orbit coupling a gap in r²SCAN+rVV10 is usually too narrow, so it needn't be nearer the real one than the gap without."], "caution": "Some of these results are doubtful; see the notes after them.", "structure": {"cell": {"a": 8.647, "c": 11.716}, "sites": [["Cs", "2c", "1/3", "2/3", 0.25], ["Rb", "2b", 0, 0, 0], ["Pa", "2d", "2/3", "1/3", 0.25], ["Br", "12i", 0.072, 0.3946, 0.6141]], "relaxed_in": "r²SCAN+rVV10", "starting_structure": "a calculated one from the Alexandria database"}, "values": {"magnetic_order": "ferromagnetic", "kind_of_order_is_decided_in_this_method": false, "net_moment_μB_per_formula_unit": 1.0, "magnetisation_T": 0.031, "site_moments_μB": {"Pa": 0.97}, "with_spin_orbit": {"sizes_of_spin_moments_μB": {"Pa": 0.89}, "net_spin_moment_μB_per_formula_unit": 0.93}, "without_it_on_the_same_k_points": {"sizes_of_spin_moments_μB": {"Pa": 0.97}, "net_spin_moment_μB_per_formula_unit": 1.0}, "list_of_orders": [{"order": "spins opposed in all of the Pa–Pa pairs at 7.70 Å", "energy_meV_per_magnetic_atom": -0.1}, {"order": "spins opposed in 2/3 of the Pa–Pa pairs at 7.70 Å", "energy_meV_per_magnetic_atom": 0.0}, {"order": "spins opposed in half of the Pa–Pa pairs at 7.70 Å", "energy_meV_per_magnetic_atom": 0.0}, {"order": "spins opposed in 1/3 of the Pa–Pa pairs at 7.70 Å", "energy_meV_per_magnetic_atom": 0.0}, {"order": "parallel spins", "energy_meV_per_magnetic_atom": 0}]}, "ground_state": {"method": "r²SCAN+rVV10", "program": "dft", "energy_above_hull_meV_per_atom": 66}, "notes_on_the_results": {"notes": ["By their coarse meshes of k-points, the list's energies can be several meV off.", "The magnetic order is undecided, since the lowest states are too close to rank with confidence. One of them has opposed spins and no net moment, and the values are for another. The spins lie 7.7 Å or more apart and hardly couple, so they would be paramagnetic at all but the lowest temperatures.", "No state is clearly lower than this one, of those found from nine collinear starts. The list's distances and energies, per Pa, are from rougher runs with fewer k-points, on the structure relaxed from parallel spins. With the full k-points, and relaxed only where that promised a gain, the best other state lies 0.1 meV per Pa lower. That is so slight that parallel spins are shown by convention. The list leaves out the state without moments, which lies at +612."]}}